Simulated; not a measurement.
{"formula": "NiSc7Cl12", "space_group": "R-3", "property": "surface energy and band edges", "of": {"face": "(3 1 -4 2)", "terminations": ["ScCl4 (out of NiSc5Cl12), with Sc at 0.20 Å, NiSc5Cl8 (out of NiSc5Cl12) at 2.61 Å and Sc at 2.81 Å beneath it as cut", "4 Cl (out of NiSc5Cl12), with Sc at 0.20 Å, NiSc4Cl8 (out of NiSc5Cl12) at 2.61 Å and Sc at 2.81 Å beneath it as cut"]}, "method": {"name": "r²SCAN on a slab", "program": "dft"}, "notes": ["The cut isn't flat, but goes round some atoms.", "The cut breaks 7.9 Sc–Cl (2.57 to 2.73 Å) bonds per nm², for the two new faces together.", "The slab's two sides differ, so its energy and stress are their means, and any pair of numbers is in the order of the terminations.", "The slab is bare and stoichiometric. A learned potential (PET-OMat) chose its cut.", "The remaining notes are on the crystal's structure and ground state.", "r²SCAN can choose the wrong magnetic order, or give one to a crystal that really has none."], "caution": "Some of these results are doubtful; see the notes after them.", "values": {"mean_surface_energy_J_per_m2": null, "ionisation_energy_eV": null, "electron_affinity_eV": null}, "structure": {"cell": {"a": 13.258, "c": 9.09}, "sites": [["Ni", "3a", 0, 0, 0], ["Sc", "3b", 0, 0, 0.5], ["Sc", "18f", 0.0439, 0.1662, 0.8481], ["Cl", "18f", 0.0233, 0.5844, 0.6584], ["Cl", "18f", 0.0487, 0.1763, 0.3357]], "relaxed_in": "r²SCAN", "starting_structure": "a calculated one from the Open Quantum Materials Database", "slab": {"atoms": 120, "thickness_A": 15.6, "surface_cell": {"a": 8.23, "b": 21.54, "gamma": 85.9}}}, "ground_state": {"method": "r²SCAN", "program": "dft", "energy_above_hull_meV_per_atom": 0, "magnetic_order": "ferromagnetic", "kind_of_order_is_decided_in_this_method": false}, "notes_on_the_results": {"notes": ["As cut, the slab seems to have an electric field inside, from a polar cut or from charge that passes between its sides, and it wasn't relaxed. Another termination of this face needn't have one. Such a field tilts a slab's levels, and makes its energy depend on its thickness. So its figures are unreliable, and none is given as a value.", "The remaining notes are on the crystal's structure and ground state.", "The magnetic order is undecided, since the lowest states are too close to rank with confidence. The spins lie 8.2 Å or more apart and hardly couple, so they would be paramagnetic at all but the lowest temperatures.", "Without a U, the gap in r²SCAN of a compound with moments on an open d shell can be several times too narrow."], "on_the_method": {"known_error": "None applies, since it gives no value."}}, "run_times": {"this_property": ["The learned potential PET-OMat, first guess at the structure, which DFT may not use (20 atoms): 10 s on 4 vCPUs (AMD EPYC).", "The learned potential PET-OMat, screening and relaxations of candidate slabs, 4 runs: from 61 s (at most 96 atoms, 1 face) to 5.4 min (at most 200 atoms, 3 faces) on 16 vCPUs (Intel Xeon), summing to 11 min.", "r²SCAN relaxation in a fixed cell, 7 runs (spin-polarised, cell with vacuum): from 39 s (60 atoms, 9 k-points, 2 steps) to 7.3 min (80 atoms, 6 k-points, 8 steps) on 16 vCPUs, summing to 29 min.", "r²SCAN single point, 14 runs (spin-polarised): from 32 s (40 atoms, 4 k-points, cell with vacuum) to 12 min (120 atoms, 21 k-points, cell with vacuum) on 16 vCPUs, summing to 61 min.", "r²SCAN single point (120 atoms, 21 k-points, spin-polarised, cell with vacuum): 46 min on 32 vCPUs (Intel Xeon).", "r²SCAN single point with band energies, 4 runs (spin-polarised): from 16 s (20 atoms, 54 k-points, bands at 1 k-point) to 14 min (120 atoms, 21 k-points, bands at 11 k-points, cell with vacuum) on 16 vCPUs (Intel Xeon), summing to 25 min.", "r²SCAN single point with band energies (20 atoms, 3×3×3 k-mesh, bands at 1 k-point, spin-polarised): 31 s on 4 vCPUs (Intel Xeon).", "HSE06 single point with band energies (20 atoms, 3×3×3 k-mesh, bands at 3 k-points, spin-polarised): 2.2 min on 16 vCPUs (Intel Xeon).", "PBEsol+U single point (20 atoms, 2×2×2 k-mesh, spin-polarised): 15 s on 4 vCPUs (AMD EPYC).", "HSE06 single point (20 atoms, 3×3×3 k-mesh, spin-polarised): 3.2 min on 16 vCPUs (AMD EPYC).", "HSE06 single point, 2 runs (4 k-points, spin-polarised, cell with vacuum): 6.1 min (40 atoms) and 16 min (60 atoms) on 16 vCPUs (Intel Xeon).", "HSE06 single point (80 atoms, 3 k-points, spin-polarised, cell with vacuum): 22 min on 32 vCPUs (Intel Xeon).", "Together these used 77 vCPU-hours.", "These runs were for 4 cuts of its faces together."]}}